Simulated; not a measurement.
{"title": "Selective deposition: binding and first reactions of Hf(NMe₂)₄ [tetrakis(dimethylamido)hafnium] on bare Ru(10-10)", "notation": "A star marks what is bound to the surface. NMe₂ is dimethylamido.", "series": [{"series": "Selective deposition: Hf(NMe₂)₄ [tetrakis(dimethylamido)hafnium] on each surface", "what_changes": "the surface"}, {"series": "Selective deposition: each precursor on bare Ru(10-10)", "what_changes": "the precursor"}], "method": {"slab": "The slab was cut from the bulk crystal, with 8 atomic layers. The lowest 4 are held at the bulk's places. For this record DFT relaxed all but the 32 held atoms of the slab's 64 (Ru₆₄), in a periodic cell of 10.79 by 10.07 Å at 122° (0.92 nm²) that is 30 Å high.", "dft": "Plane-wave PAW DFT, with a cutoff of 510 eV (around which the plane waves fade out), a 3×3 mesh of k-points centred on Γ, Gaussian smearing of 0.2 eV and a dipole correction. Each gas is one molecule in a box, at the same cutoff. Structures were converged on r²SCAN+rVV10's own forces, to 0.03 eV/Å unless a doubt says otherwise, by our optimiser, in which a learned potential only chooses the next point. Each energy is then a single point with a search for lower electronic states, magnetic ones included. That search keeps the slab's magnetic order. The values in optB88-vdW, rev-vdW-DF2 and RPBE are such single points on r²SCAN+rVV10's structures, and not those methods' own minima or saddles. RPBE has no dispersion term, so can put a state that dispersion binds, as it does a large adsorbed molecule, far too high. The values on a finer k-mesh are single points on the same structures.", "search_for_poses": "Poses of the whole molecule were proposed by the learned potential PET-MAD-S 1.6.0 and another learned potential, from 240 starts and by brief heating. DFT relaxed 6 of the lowest. The bound state is the lowest that stayed whole, of those and of the reactions' own starts, and a lower one may exist.", "search_for_reactions": "The sorts of reaction were chosen by rule, from the molecule's groups and the face's sites. Each was searched with the potential PET-MAD (PET-MAD-S 1.6, learned from r²SCAN without spin), with D3(BJ) added, from many docked starts at a few sites of each kind and from the lowest poses, by climbing from half-made bonds and by driving them. DFT followed the likeliest paths of the likeliest sorts, going by their tops and by how firmly their products are held. A product is its own path's, and a lower one may lie at another site. A saddle has a negative curvature in DFT, and was followed down on both sides. No barrier was searched for between the gas, the bound state and a path's own start. A lower path, or another reaction altogether, may exist.", "warnings": "The optimiser's points go through the program's interface for dynamics, which can warn of a trajectory's energy whenever the search jumps to an unrelated structure. A real change of electronic state at a given structure shows against its single point, and is then listed as a doubt.", "states": "All of these are r²SCAN+rVV10's, unless a key names another method. An atom's number is its place in the cell, and a bonded neighbour is any atom within about 1.3 times the sum of the covalent radii, which at a saddle can be a mere contact. Energies count from the surface before the step, with any arriving gas far away. An imaginary wavenumber is from DFT's curvature along a direction that the optimiser's model gave, so its size is a lower limit. Atoms' moments are Hirshfeld's. Where a molecule has no bound empty level, its LUMO is a state of its box. A d band's centre is taken from 10 eV below the Fermi level to 5 eV above. The dipole is the whole cell's, and is positive where its positive end is on top. Lists of vibrations hold the other atoms still, and so can give a smaller imaginary one. Positions are those of the molecule and the atoms that hold it, with the vacuum along +z."}, "known_errors": ["This method's transition states missed our check against measurements: r²SCAN+rVV10 put 18 of 19, mostly of small molecules on silicon and metals, lower against the gas than experiments do, and was off by 0.38 eV on average (76% of their mean size, or 3.7 decades in a rate at 250 °C), and rev-vdW-DF2 by 0.30 eV (59%). A second check judged r²SCAN+rVV10's mean errors by pass marks that we fixed beforehand. Its measurements are mostly of small molecules, and its desorptions mostly of weakly bound ones, near 200 K. The 55 free-energy barriers to desorption from metals were 22% off, mostly too high, which passes, but is no better than guessing one value for all (rev-vdW-DF2 was 30% off, mostly too low, and misses). Without Au and Ag r²SCAN+rVV10's error is 32%, which would miss. The 31 on bare oxides and graphite were 18% off, which passes (rev-vdW-DF2 was 29% off, and misses). The 20 prefactors of desorption were 1.5 decades off, mostly too high, which only just passes, but is no better than guessing one value for all. The 16 free-energy barriers to a first reaction on metals were 26% off, mostly too low, which misses (rev-vdW-DF2 was 26% off, mostly too low, and misses). The 14 free-energy barriers to a layer's decomposition on metals were 51% off, mostly too high, which misses, and is no better than guessing one value for all (rev-vdW-DF2 was 50% off, and misses). The worst was four times too high, in a perfect layer that left its fragments no free site, and 3 more layers gave no value. The 10 chances that a precursor reacts at a collision were 4.2 decades off, too high in 8, which misses, and is no better than guessing one value for all (rev-vdW-DF2 was 4.0 decades off, too high in 8, and misses). About half of those references are our estimates from the dose that saturates a face, whereas the calculation is for its best site. The 12 chances that H₂ or CH₄ reacts at a collision with a metal were 1.6 decades off, too high in 12, which passes (rev-vdW-DF2 was 1.0 decades off, too high in 10, and passes). The 43 full layers' densities were 27% off, which misses. On metals the outcome was right for 42 of 43 molecules that react on heating, and 18 of 27 that leave whole, which misses. Another 5 of its slowest cases hadn't ended. No rate was checked for a precursor of Mo, Ru or Hf, on a native oxide, or for any precursor on a layer.", "In r²SCAN+rVV10, 39 bound states moved by 0.02 eV on average (1% of the binding), and by 0.2 eV at most. The tops of 34 fastest reactions moved by 0.11 eV (11% of the barrier): four were lower by 0.1 to 0.5 eV, and three were higher, the worst by 0.8 and 1.2 eV. Once a slower reaction's top fell by 0.5 eV, which made it the fastest. Both searches share their potentials and their rules for sites, so they can miss the same path.", "Outside the rates, energies are electronic ones, extrapolated to no smearing, with no zero-point, thermal or entropy terms and no spin–orbit coupling. They hold for this slab and coverage, and the slab's size wasn't varied for this case.", "The face is one ideal slab, without steps, defects or impurities other than any that its description names, and it carries one such molecule in each cell.", "These are calculated steps on ideal slabs, and no forecast of whether or where a film grows, even where the methods agree. A rule that we built on such steps called 22 of 50 published cases of selective deposition rightly (44%), where always saying “no selectivity” gets 25."], "doubts": ["Some of these results are doubtful; see the notes after them."], "binding": {"value": {"quantity": "adsorption energy, which is negative where it binds. With its sign turned it's the barrier to desorption, if none lies in the way of adsorption", "eV": {"r²SCAN+rVV10": -4.63, "optB88-vdW": -4.13, "rev-vdW-DF2": -4.11, "RPBE": -0.67, "r²SCAN+rVV10 on a finer k-mesh": -4.66}, "agreement": "The slab's 3 methods with dispersion agree on the sign, and span 0.52 eV, or 11% of r²SCAN+rVV10's value. RPBE, without dispersion, has the same sign as r²SCAN+rVV10."}, "relaxed_poses_above_the_lowest_in_r²SCAN+rVV10_eV": "0.00, 0.22, 0.24, 0.32, 0.62, 0.71. These are the relaxations' own energies, before any search for a lower magnetic state.", "held_by": "4 bonds between its Hf and the face's Ru and 3 bonds between its N and the face's Ru", "shortest_distances_Å": {"its Hf to the face's Ru": 2.78, "its N to the face's Ru": 2.14}, "its_most_stretched_bond": "Hf–N, by 11%", "states": {"the surface alone": {"bonded_neighbours_Å": {"Ru51": "10 Ru at 2.61 to 2.70", "Ru59": "8 Ru at 2.60 to 2.70"}, "bader_charges_e": {"Ru51": -0.03, "Ru59": -0.05}, "moments_muB": {"cell": 0.0, "Ru51": 0.0, "Ru59": -0.77}, "work_function_eV": 4.86, "d_band_centres_from_the_fermi_level_eV": {"Ru51": -1.85, "Ru59": -1.68}, "cell's_moment_by_method_muB": {"r²SCAN+rVV10": 0.0, "rev-vdW-DF2": 0.0, "optB88-vdW": 0.0, "RPBE": 0.0}, "dipole_e_Å": 0.01}, "the free molecule": {"bonded_neighbours_Å": {"Hf65": "N94 2.03, N67 2.03, N76 2.03, N85 2.04"}, "bader_charges_e": {"Hf65": 2.4}, "homo_lumo_gap_eV": {"r²SCAN+rVV10": 4.44}}, "the bound molecule": {"bonded_neighbours_Å": {"Ru51": "10 Ru at 2.58 to 2.73, Hf65 2.95", "Ru59": "N67 2.17, 8 Ru at 2.60 to 2.80, Hf65 2.78", "Hf65": "N94 2.09, N67 2.18, N76 2.21, N85 2.27, Ru59 2.78, Ru51 2.95, Ru57 3.11, Ru58 3.45"}, "bader_charges_e": {"Ru51": -0.18, "Ru59": -0.05, "Hf65": 2.26, "sum over the atoms from the gas": 0.06}, "moments_muB": {"cell": 0.16, "Ru51": 0.06, "Ru59": -0.07, "Hf65": 0.0}, "work_function_eV": 3.25, "dipole_e_Å": 0.83}}, "vibrations": {"method": "r²SCAN+rVV10, harmonic, with imaginary wavenumbers written as negative", "moving_atoms": "C8H24HfN4", "zero_point_energy_less_the_reactants_eV": 0.07, "wavenumbers_per_cm": [3153, 3134, 3129, 3080, 3067, 3043, 3039, 3026, 3021, 3018, 3016, 2984, 2975, 2968, 2961, 2959, 2946, 2933, 2921, 2907, 2898, 2818, 2745, 2435, 1564, 1508, 1496, 1489, 1489, 1478, 1474, 1471, 1464, 1459, 1456, 1455, 1452, 1445, 1434, 1433, 1431, 1423, 1419, 1416, 1412, 1403, 1398, 1350, 1261, 1226, 1219, 1210, 1155, 1147, 1144, 1139, 1134, 1124, 1118, 1112, 1096, 1085, 1082, 1072, 1046, 1030, 1026, 1025, 960, 920, 911, 896, 526, 518, 506, 481, 464, 460, 449, 423, 412, 371, 341, 333, 300, 297, 277, 273, 264, 255, 247, 243, 232, 224, 210, 206, 201, 191, 182, 158, 138, 131, 120, 117, 101, 97, 78, 64, 55, 42, 40]}, "positions_Å": "Ru51 -4.08 5.31 12.99; Ru57 -5.43 7.41 13.82; Ru58 -2.73 3.27 13.79; Ru59 -2.63 7.42 13.78; Ru61 0.02 7.44 13.67; Hf65 -3.65 5.88 15.85; C66 -0.78 7.08 16.13; N67 -2.16 7.47 15.90; C68 -2.34 8.81 16.49; H69 -0.57 6.05 15.83; H70 -0.05 7.80 15.62; H71 -0.48 7.20 17.18; H72 -2.38 8.75 17.59; H73 -3.25 9.28 16.11; H74 -1.51 9.46 16.19; C75 -6.83 6.07 16.21; N76 -5.64 6.85 15.89; C77 -5.72 8.08 16.69; H78 -7.75 6.57 15.82; H79 -6.80 5.08 15.75; H80 -6.96 5.98 17.30; H81 -4.99 8.82 16.37; H82 -5.57 7.86 17.76; H83 -6.72 8.53 16.56; C84 -1.77 3.47 16.64; N85 -3.01 3.70 15.87; C86 -4.03 2.80 16.42; H87 -0.95 4.07 16.23; H88 -1.47 2.42 16.57; H89 -1.92 3.73 17.69; H90 -5.03 3.02 15.98; H91 -3.81 1.76 16.19; H92 -4.12 2.92 17.51; C93 -4.70 5.18 18.62; N94 -3.62 5.86 17.94; C95 -2.73 6.41 18.94; H96 -5.39 4.70 17.92; H97 -4.33 4.40 19.30; H98 -5.30 5.87 19.24; H99 -1.88 6.90 18.49; H100 -3.24 7.15 19.58; H101 -2.35 5.62 19.61"}, "notes_on_the_binding": ["In optB88-vdW the atoms' moments differ much from r²SCAN+rVV10's in the surface alone and the bound molecule.", "In rev-vdW-DF2 the atoms' moments differ much from r²SCAN+rVV10's in the surface alone and the bound molecule.", "In RPBE the atoms' moments differ much from r²SCAN+rVV10's in the surface alone and the bound molecule."], "reactions": [{"sort": "scission of one of its C–H bonds", "equation": "Hf(NMe₂)₄ → C₈H₂₃HfN₄* + H*, by C–H scission", "reacting_bonds": {"where_the_path's_search_began": "at a C bonded to three H and one N, over one Ru atom", "bonds_to_break": ["C66–H70"], "pairs_that_the_search_drew_together": ["H70–Ru61", "C66–Ru61"]}, "outcome": "One saddle was found on the path.", "doubts": ["Some of these results are doubtful; see the notes after them."], "values": [{"quantity": "barrier, from the bound molecule to the highest saddle", "eV": {"r²SCAN+rVV10": 0.29, "optB88-vdW": 0.33, "rev-vdW-DF2": 0.26, "RPBE": 0.33, "r²SCAN+rVV10 on a finer k-mesh": 0.28}, "agreement": "The slab's 3 methods with dispersion span 0.07 eV, or 24% of r²SCAN+rVV10's value."}, {"quantity": "energy of the highest saddle, from the reactants apart", "eV": {"r²SCAN+rVV10": -4.35, "optB88-vdW": -3.81, "rev-vdW-DF2": -3.85, "RPBE": -0.34, "r²SCAN+rVV10 on a finer k-mesh": -4.38}, "agreement": "The slab's 3 methods with dispersion agree on the sign, and span 0.54 eV, or 12% of r²SCAN+rVV10's value. RPBE, without dispersion, has the same sign as r²SCAN+rVV10."}, {"quantity": "reaction energy with all the products on the surface, from the reactants apart", "eV": {"r²SCAN+rVV10": -5.08, "optB88-vdW": -4.52, "rev-vdW-DF2": -4.55, "RPBE": -1.03, "r²SCAN+rVV10 on a finer k-mesh": -5.11}, "agreement": "The slab's 3 methods with dispersion agree on the sign, and span 0.56 eV, or 11% of r²SCAN+rVV10's value. RPBE, without dispersion, has the same sign as r²SCAN+rVV10."}], "notes": ["In optB88-vdW the atoms' moments differ much from r²SCAN+rVV10's in the surface before the step, the path's start, the saddle and the path's end.", "In rev-vdW-DF2 the atoms' moments differ much from r²SCAN+rVV10's in the surface before the step, the path's start, the saddle and the path's end.", "In RPBE the atoms' moments differ much from r²SCAN+rVV10's in the surface before the step, the path's start, the saddle and the path's end."], "states": [{"state": "the path's start", "is": "a minimum", "energy_eV": -4.63, "lengths_Å": {"C66–H70": 1.14, "H70–Ru61": 1.99, "C66–Ru61": 2.62}, "bonded_neighbours_Å": {"Ru61": "H70 1.99, 8 Ru at 2.56 to 2.67", "C66": "H69 1.09, H71 1.10, H70 1.14, N67 1.46", "H70": "C66 1.14, Ru61 1.99"}, "bader_charges_e": {"Ru61": -0.01, "C66": 0.3, "H70": -0.04, "sum over the atoms from the gas": 0.06}, "moments_muB": {"cell": 0.14, "Ru61": 0.21, "C66": 0.0, "H70": 0.0}, "work_function_eV": 3.25, "dipole_e_Å": 0.83, "other_bonds_since_the_reactants": "Ru51–Hf65, Ru57–Hf65, Ru57–N76, Ru58–Hf65, Ru58–N85, Ru59–Hf65 and Ru59–N67 formed"}, {"state": "the saddle", "is": "a saddle", "energy_eV": -4.35, "lengths_Å": {"C66–H70": 1.5, "H70–Ru61": 1.64, "C66–Ru61": 2.26}, "imaginary_wavenumber_per_cm": 875, "bonded_neighbours_Å": {"Ru61": "H70 1.64, C66 2.26, 8 Ru at 2.62 to 2.69", "C66": "H69 1.09, H71 1.10, N67 1.45, Ru61 2.26", "H70": "Ru61 1.64"}, "bader_charges_e": {"Ru61": 0.06, "C66": 0.21, "H70": -0.04, "sum over the atoms from the gas": -0.03}, "moments_muB": {"cell": -0.55, "Ru61": 0.05, "C66": 0.0, "H70": 0.0}, "work_function_eV": 3.31, "dipole_e_Å": 0.8, "other_bonds_since_the_reactants": "Ru51–Hf65, Ru57–Hf65, Ru57–N76, Ru58–Hf65, Ru58–N85, Ru59–Hf65 and Ru59–N67 formed"}, {"state": "the path's end", "is": "a minimum", "energy_eV": -5.08, "lengths_Å": {"C66–H70": 2.77, "H70–Ru61": 1.85, "C66–Ru61": 2.12}, "bonded_neighbours_Å": {"Ru61": "H70 1.85, C66 2.12, 8 Ru at 2.60 to 2.73", "C66": "H69 1.09, H71 1.10, N67 1.46, Ru61 2.12", "H70": "Ru61 1.85, Ru63 1.86, Ru50 1.99"}, "bader_charges_e": {"Ru61": 0.18, "C66": 0.16, "H70": -0.29, "sum over the atoms from the gas": -0.36}, "moments_muB": {"cell": -0.03, "Ru61": 0.14, "C66": 0.0, "H70": 0.0}, "work_function_eV": 3.39, "dipole_e_Å": 0.76, "other_bonds_since_the_reactants": "Ru50–H70, Ru51–Hf65, Ru57–Hf65, Ru57–N76, Ru58–Hf65, Ru58–N85, Ru59–Hf65, Ru59–N67 and 1 more formed"}], "vibrations_at_its_top": {"method": "r²SCAN+rVV10, harmonic, with imaginary wavenumbers written as negative", "moving_atoms": "C8H24HfN4Ru", "zero_point_energy_less_the_reactants_eV": -0.05, "wavenumbers_per_cm": [3153, 3122, 3115, 3079, 3042, 3041, 3031, 3030, 3025, 3022, 3021, 2983, 2976, 2970, 2964, 2961, 2953, 2935, 2923, 2910, 2900, 2802, 2792, 2000, 1507, 1494, 1490, 1486, 1478, 1474, 1468, 1465, 1460, 1457, 1454, 1452, 1444, 1440, 1434, 1432, 1426, 1423, 1419, 1416, 1406, 1396, 1259, 1253, 1220, 1211, 1167, 1155, 1146, 1144, 1142, 1139, 1121, 1121, 1113, 1096, 1085, 1082, 1072, 1030, 1026, 1024, 964, 930, 911, 899, 800, 621, 520, 517, 506, 488, 459, 448, 446, 421, 391, 353, 331, 319, 288, 284, 277, 272, 254, 250, 243, 231, 228, 223, 212, 203, 198, 194, 192, 171, 166, 159, 149, 129, 124, 113, 103, 99, 82, 72, 61, 47, 42, -877]}, "positions_Å": {"the saddle": "Ru57 -5.42 7.40 13.83; Ru58 -2.73 3.26 13.79; Ru59 -2.63 7.44 13.75; Ru61 0.01 7.46 13.72; Hf65 -3.56 5.85 15.83; C66 -0.66 7.02 15.84; N67 -2.05 7.41 15.83; C68 -2.19 8.71 16.52; H69 -0.52 5.95 15.70; H70 0.17 8.11 15.22; H71 -0.16 7.32 16.77; H72 -2.07 8.58 17.60; H73 -3.15 9.16 16.30; H74 -1.43 9.40 16.14; C75 -6.74 6.00 16.24; N76 -5.56 6.80 15.91; C77 -5.65 8.04 16.70; H78 -7.66 6.49 15.86; H79 -6.70 5.01 15.79; H80 -6.85 5.91 17.33; H81 -4.96 8.80 16.32; H82 -5.44 7.84 17.76; H83 -6.66 8.45 16.60; C84 -1.80 3.35 16.64; N85 -3.01 3.66 15.87; C86 -4.10 2.85 16.41; H87 -0.95 3.94 16.28; H88 -1.53 2.29 16.54; H89 -1.95 3.58 17.70; H90 -5.07 3.12 15.94; H91 -3.94 1.78 16.23; H92 -4.21 3.01 17.49; C93 -4.49 5.31 18.74; N94 -3.42 5.85 17.92; C95 -2.33 6.22 18.79; H96 -5.31 4.91 18.13; H97 -4.14 4.48 19.38; H98 -4.92 6.06 19.41; H99 -1.46 6.55 18.22; H100 -2.62 7.03 19.48; H101 -2.01 5.38 19.41", "the path's end": "Ru50 1.37 9.57 13.00; Ru57 -5.42 7.40 13.83; Ru58 -2.72 3.27 13.79; Ru59 -2.64 7.45 13.75; Ru61 -0.02 7.47 13.78; Ru63 2.71 7.42 13.72; Hf65 -3.58 5.83 15.84; C66 -0.68 6.91 15.72; N67 -2.07 7.35 15.82; C68 -2.14 8.65 16.51; H69 -0.60 5.82 15.82; H70 1.38 8.38 14.59; H71 -0.05 7.39 16.47; H72 -1.99 8.51 17.58; H73 -3.10 9.13 16.33; H74 -1.37 9.32 16.11; C75 -6.75 6.00 16.25; N76 -5.56 6.79 15.91; C77 -5.64 8.03 16.70; H78 -7.67 6.50 15.88; H79 -6.72 5.01 15.79; H80 -6.86 5.91 17.34; H81 -4.93 8.77 16.34; H82 -5.46 7.83 17.77; H83 -6.64 8.47 16.59; C84 -1.85 3.29 16.66; N85 -3.04 3.65 15.86; C86 -4.17 2.88 16.38; H87 -0.98 3.85 16.31; H88 -1.63 2.22 16.55; H89 -2.02 3.52 17.72; H90 -5.12 3.18 15.89; H91 -4.04 1.80 16.22; H92 -4.30 3.05 17.46; C93 -4.46 5.34 18.79; N94 -3.41 5.83 17.93; C95 -2.26 6.15 18.74; H96 -5.33 5.00 18.22; H97 -4.13 4.49 19.40; H98 -4.82 6.11 19.49; H99 -1.40 6.44 18.13; H100 -2.47 6.97 19.45; H101 -1.95 5.29 19.35"}, "notes_on_the_results": {"doubts": ["In the saddle the molecule comes within 2.4 Å of its periodic image, so the values are those of a crowded layer.", "The program warned of the electronic state or energy of the path's start (unconfirmed state).", "The program warned of the electronic state or energy of the saddle (unconfirmed state).", "The program warned of the electronic state or energy of the path's end (unconfirmed state)."]}}, {"sort": "scission of its Hf–NMe₂ bond", "equation": "Hf(NMe₂)₄ → Hf(NMe₂)₃* + NMe₂*", "reacting_bonds": {"where_the_path's_search_began": "with the molecule's Hf brought to a Ru atom bonded to eight Ru, and its N to a Ru atom bonded to eight Ru", "bonds_to_break": ["Hf65–N76"], "pairs_that_the_search_drew_together": ["Hf65–Ru62", "N76–Ru60"]}, "outcome": "One saddle was found on the path. The product has a lower form, which a learned potential found and DFT relaxed, and the way to it wasn't calculated. The reaction energy is that form's.", "doubts": ["Some of these results are doubtful; see the notes after them."], "values": [{"quantity": "barrier, from the bound molecule to the highest saddle", "eV": {"r²SCAN+rVV10": 0.63, "optB88-vdW": 0.64, "rev-vdW-DF2": 0.62, "RPBE": 0.75, "r²SCAN+rVV10 on a finer k-mesh": 0.62}, "agreement": "The slab's 3 methods with dispersion span 0.02 eV, or 3% of r²SCAN+rVV10's value."}, {"quantity": "energy of the highest saddle, from the reactants apart", "eV": {"r²SCAN+rVV10": -4.01, "optB88-vdW": -3.5, "rev-vdW-DF2": -3.49, "RPBE": 0.07, "r²SCAN+rVV10 on a finer k-mesh": -4.04}, "agreement": "The slab's 3 methods with dispersion agree on the sign, and span 0.52 eV, or 13% of r²SCAN+rVV10's value. RPBE, without dispersion, has the opposite sign to r²SCAN+rVV10."}, {"quantity": "reaction energy with all the products on the surface, from the reactants apart", "eV": {"r²SCAN+rVV10": -4.58, "optB88-vdW": -4.02, "rev-vdW-DF2": -4.02, "RPBE": -0.41, "r²SCAN+rVV10 on a finer k-mesh": -4.61}, "agreement": "The slab's 3 methods with dispersion agree on the sign, and span 0.56 eV, or 12% of r²SCAN+rVV10's value. RPBE, without dispersion, has the same sign as r²SCAN+rVV10."}], "notes": ["In optB88-vdW the atoms' moments differ much from r²SCAN+rVV10's in the surface before the step, the path's start, the saddle, the path's end and the settled product.", "In rev-vdW-DF2 the atoms' moments differ much from r²SCAN+rVV10's in the surface before the step, the path's start, the saddle, the path's end and the settled product.", "In RPBE the atoms' moments differ much from r²SCAN+rVV10's in the surface before the step, the path's start, the saddle, the path's end and the settled product."], "states": [{"state": "the saddle", "is": "a saddle", "energy_eV": -4.01, "lengths_Å": {"Hf65–N76": 3.43, "Hf65–Ru62": 2.95, "N76–Ru60": 1.98}, "imaginary_wavenumber_per_cm": 98, "bonded_neighbours_Å": {"Ru60": "N76 1.98, 8 Ru at 2.63 to 2.85, Hf65 3.39", "Ru62": "N94 2.20, 8 Ru at 2.61 to 2.85, Hf65 2.95", "Hf65": "N67 2.05, N85 2.19, N94 2.23, Ru55 2.67, Ru63 2.84, Ru62 2.95, Ru61 3.39, Ru49 3.39, Ru60 3.39, C68 2.85", "N76": "C77 1.45, C75 1.46, Ru60 1.98"}, "bader_charges_e": {"Ru60": 0.19, "Ru62": 0.04, "Hf65": 2.13, "N76": -1.07, "sum over the atoms from the gas": 0.05}, "moments_muB": {"cell": 0.24, "Ru60": 0.08, "Ru62": -0.09, "Hf65": 0.01, "N76": 0.01}, "work_function_eV": 3.05, "dipole_e_Å": 0.93, "other_bonds_since_the_reactants": "Ru49–Hf65, Ru55–Hf65, Ru61–Hf65, Ru62–N94, Ru63–Hf65 and Ru63–N85 formed"}, {"state": "the settled product", "bonded_neighbours_Å": {"Ru60": "N76 2.18, 8 Ru at 2.58 to 2.82, Hf65 3.39", "Ru62": "N94 2.19, 8 Ru at 2.61 to 2.82, Hf65 2.88", "Hf65": "N67 2.06, N85 2.16, N94 2.20, Ru55 2.66, Ru63 2.84, Ru62 2.88, Ru49 3.32, Ru60 3.39, Ru61 3.45", "N76": "C77 1.45, C75 1.46, Ru58 2.08, Ru60 2.18"}, "bader_charges_e": {"Ru60": 0.1, "Ru62": 0.03, "Hf65": 2.13, "N76": -1.08}, "moments_muB": {"cell": 1.12, "Ru60": 0.51, "Ru62": -0.1, "Hf65": 0.02, "N76": 0.0}, "work_function_eV": 3.12, "dipole_e_Å": 0.89}], "notes_on_the_results": {"doubts": ["In the saddle the molecule comes within 1.9 Å of its periodic image, so the values are those of a crowded layer.", "The program warned of the electronic state or energy of the path's start (uncompensated moments, unconfirmed state).", "The program warned of the electronic state or energy of the path's end (uncompensated moments, unconfirmed state)."]}}], "rates": {"about": "Rates are by transition-state theory, from each named method's energies on r²SCAN+rVV10's structures, with a value for each temperature. The spread is the range of the methods' logarithms. rev-vdW-DF2 and optB88-vdW are close kin, so their agreement shows little. Gases are ideal, with their translation, rigid rotation, symmetry number and spin. Calculated vibrations are r²SCAN+rVV10's harmonic ones, of the whole molecule and of the surface's light atoms that it engages. A small imaginary one counts as real, and any under 50 cm⁻¹ is raised to that. Estimated vibrations come from a rule of ours, which turns a gas's rigid motions into soft vibrations and is fitted to calculated ones, so their prefactors are only typical ones. On 919 calculated states, most of them outside that fit, it misses the free energy's thermal part by 12% on average (about 13-fold in a rate at 280 °C), and by far more with bulky ligands, so it's shifted to match a like calculated state where there is one. Every site is taken to cover 0.2 nm², to match the calculated one, to ignore its neighbours and to trap each molecule that strikes it while it's empty. Desorption follows from that by detailed balance. “At once” marks a constant over kT/h, about 10¹³ s⁻¹, where this theory fails and no spread is given. A reaction's rate is how fast an unreacted site is converted for good, if that were its only reaction. A product can fall back until its by-product leaves, or until a further step uses it up, which is assumed to take a second. Only the time that a site spends unreacted is counted, so a rate can exceed that step's. An H atom that splits off an arriving molecule on a metal is assumed not to return. The rate includes the wait for a molecule, so it can't exceed the collisions, and methods that all reach that limit may still differ on the barrier. Tunnelling, other conformers and a weakly bound molecule's free gliding are left out, so the spread isn't the whole error. These are single steps on an ideal face, and not rates of growth.", "celsius": [150, 250, 350, 450], "gas_pressure_Pa": 10, "log10_collisions_with_a_site_per_second": [4.1, 4.1, 4.0, 4.0], "the_whole_molecule": {"vibrations": "calculated", "entropy_of_adsorption_J_per_mol_K_at_250_C_and_1_bar": -302, "desorption": {"log10_prefactor_per_second_at_250_C": 23.7, "arrhenius_activation_energy_eV_at_250_C": {"r²SCAN+rVV10": 4.58, "rev-vdW-DF2": 4.06, "optB88-vdW": 4.08}, "log10_rate_constant_per_second": {"r²SCAN+rVV10": [-30.9, -20.5, -13.4, -8.3], "rev-vdW-DF2": [-24.7, -15.4, -9.2, -4.7], "optB88-vdW": [-25.0, -15.7, -9.4, -4.8], "spread": [6.2, 5.1, 4.2, 3.6]}}, "log10_share_of_sites_taken_if_it_did_not_react": {"r²SCAN+rVV10": [0.0, 0.0, 0.0, 0.0], "rev-vdW-DF2": [0.0, 0.0, 0.0, 0.0], "optB88-vdW": [0.0, 0.0, 0.0, 0.0], "spread": [0.0, 0.0, 0.0, 0.0]}}, "reactions": [{"equation": "Hf(NMe₂)₄ → C₈H₂₃HfN₄* + H*, by C–H scission", "vibrations": "calculated", "over_its_transition_state_from_the_bound_molecule": {"log10_prefactor_per_second_at_250_C": 12.9, "arrhenius_activation_energy_eV_at_250_C": {"r²SCAN+rVV10": 0.2, "rev-vdW-DF2": 0.18, "optB88-vdW": 0.24}, "log10_rate_constant_per_second": {"r²SCAN+rVV10": [10.6, 11.1, 11.4, 11.6], "rev-vdW-DF2": [10.9, 11.3, 11.5, 11.7], "optB88-vdW": [10.1, 10.6, 11.0, 11.3], "spread": [0.8, 0.7, 0.5, 0.4]}}, "log10_reverse_rate_constant_per_second": {"r²SCAN+rVV10": [3.9, 5.6, 6.8, 7.7], "rev-vdW-DF2": [4.1, 5.8, 7.0, 7.8], "optB88-vdW": [4.0, 5.8, 6.9, 7.8], "spread": [0.2, 0.2, 0.2, 0.1]}, "log10_chance_that_a_colliding_molecule_reacts_before_it_leaves": {"r²SCAN+rVV10": [0.0, 0.0, 0.0, 0.0], "rev-vdW-DF2": [0.0, 0.0, 0.0, 0.0], "optB88-vdW": [0.0, 0.0, 0.0, 0.0], "spread": [0.0, 0.0, 0.0, 0.0]}, "log10_rate_per_site_per_second_if_it_were_the_only_reaction": {"r²SCAN+rVV10": [4.1, 4.1, 4.0, 4.0], "rev-vdW-DF2": [4.1, 4.1, 4.0, 4.0], "optB88-vdW": [4.1, 4.1, 4.0, 4.0], "spread": [0.0, 0.0, 0.0, 0.0]}}, {"equation": "Hf(NMe₂)₄ → Hf(NMe₂)₃* + NMe₂*", "note": "By r²SCAN+rVV10 at 150 °C its product mostly falls back, so its rate rests on the assumed further step, and would be higher if that is quicker, as when its parts move apart on the metal or one of them desorbs.", "vibrations": "calculated and estimated", "over_its_transition_state_from_the_bound_molecule": {"log10_prefactor_per_second_at_250_C": 12.9, "log10_rate_constant_per_second": {"r²SCAN+rVV10": [5.9, 7.3, 8.2, 8.8], "rev-vdW-DF2": [6.0, 7.4, 8.3, 8.9], "optB88-vdW": [5.8, 7.2, 8.1, 8.8], "spread": [0.2, 0.2, 0.2, 0.1]}}, "log10_rate_per_site_per_second_if_it_were_the_only_reaction": {"r²SCAN+rVV10": [0.2, 0.2, 0.1, 0.1], "rev-vdW-DF2": [-0.1, -0.1, -0.1, -0.1], "optB88-vdW": [-0.5, -0.4, -0.3, -0.3], "spread": [0.7, 0.6, 0.4, 0.4]}}]}, "notes_on_the_results": {"doubts": ["In r²SCAN+rVV10 this slab is slightly lower with weak magnetic moments, which are probably an artefact of the functional.", "The bound molecule comes within 2.4 Å of its periodic image, so its energy includes that contact.", "The program warned of the electronic state or energy of the bound molecule (unconfirmed state)."]}, "run_times": ["placing of the adsorbate's starts, by geometry alone: 8 s on 4 vCPUs (AMD EPYC).", "relaxations with a learned potential, and not DFT, 2 runs (101 atoms): 1 to 37 s each on one shared H100.", "anneals by molecular dynamics, and relaxations with a learned potential, and not DFT, 3 runs (101 atoms): 46 to 64 s each on one shared H100.", "search for poses with the learned potential PET-MAD-S 1.6.0 and D3 (101 atoms): 1,311 s on 16 vCPUs (AMD EPYC).", "r²SCAN+rVV10 relaxation, with the learned potential PET-MAD choosing the steps (64 atoms): 124 s on 16 vCPUs (AMD EPYC).", "r²SCAN+rVV10 single point, with a search for lower electronic states (64 atoms): 4,082 s on 16 vCPUs (Intel Xeon).", "r²SCAN+rVV10 relaxation, with the learned potential PET-MAD choosing the steps, 8 runs (64 to 101 atoms): 633 to 5,913 s each on 32 vCPUs (AMD EPYC, Intel Xeon).", "r²SCAN+rVV10 single point, with a search for lower electronic states, 9 runs (64 to 101 atoms): 362 to 3,818 s each on 32 vCPUs (AMD EPYC, Intel Xeon).", "r²SCAN+rVV10 relaxation of a molecule in the DFT code, with the learned potential PET-MAD choosing the steps (37 atoms): 169 s on 16 vCPUs (AMD EPYC).", "r²SCAN+rVV10 single point of a molecule in the DFT code, with a search for lower electronic states, 2 runs (37 atoms): 47 to 62 s each on 16 vCPUs (AMD EPYC).", "search for the step's paths with the learned potential PET-MAD and D3(BJ), 2 runs (101 atoms): 2,857 to 3,888 s each on 16 vCPUs (AMD EPYC, Intel Xeon).", "r²SCAN+rVV10 search for saddles and their ends in the DFT code, with the learned potential PET-MAD choosing the steps, 2 runs (101 atoms): 9,120 to 33,881 s each on 32 vCPUs (AMD EPYC, Intel Xeon).", "rev-vdW-DF2 single point of a molecule in the DFT code, with a search for lower electronic states (37 atoms): 23 s on 16 vCPUs (AMD EPYC).", "optB88-vdW single point of a molecule in the DFT code, with a search for lower electronic states (37 atoms): 24 s on 16 vCPUs (AMD EPYC).", "RPBE single point of a molecule in the DFT code, with a search for lower electronic states (37 atoms): 21 s on 16 vCPUs (AMD EPYC).", "rev-vdW-DF2 single point, with a search for lower electronic states, 3 runs (64 to 101 atoms): 161 to 230 s each on 32 vCPUs (AMD EPYC).", "optB88-vdW single point, with a search for lower electronic states, 3 runs (64 to 101 atoms): 144 to 880 s each on 32 vCPUs (AMD EPYC, Intel Xeon).", "RPBE single point, with a search for lower electronic states, 3 runs (64 to 101 atoms): 326 to 454 s each on 32 vCPUs (Intel Xeon).", "r²SCAN+rVV10 single point, with a search for lower electronic states, 3 runs (64 to 101 atoms): 955 to 7,267 s each on 60 vCPUs (AMD EPYC, Intel Xeon).", "rev-vdW-DF2 single points on 3 structures in the DFT code, with a search for lower electronic states, 2 runs (101 atoms): 575 to 3,063 s each on 32 vCPUs (AMD EPYC, Intel Xeon).", "optB88-vdW single points on 3 structures in the DFT code, with a search for lower electronic states, 2 runs (101 atoms): 1,147 to 1,553 s each on 32 vCPUs (AMD EPYC, Intel Xeon).", "RPBE single points on 3 structures in the DFT code, with a search for lower electronic states, 2 runs (101 atoms): 729 to 880 s each on 32 vCPUs (AMD EPYC).", "a run of the DFT code that needed more memory (101 atoms): 1,764 s on 60 vCPUs (Intel Xeon).", "r²SCAN+rVV10 single points on 3 structures in the DFT code, with a search for lower electronic states (101 atoms): 21,810 s on 32 vCPUs (Intel Xeon).", "r²SCAN+rVV10 single points on 3 structures in the DFT code, with a search for lower electronic states (101 atoms): 7,648 s on 60 vCPUs (AMD EPYC).", "r²SCAN+rVV10 force constants by finite differences in the DFT code, 10 runs (64 to 101 atoms): 1,325 to 13,575 s each on 32 vCPUs (AMD EPYC, Intel Xeon).", "r²SCAN+rVV10 force constants by finite differences in the DFT code (37 atoms): 1,936 s on 16 vCPUs (AMD EPYC)."]}